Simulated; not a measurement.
{"formula": "Ca6Al7O16F", "space_group": "I-42d", "property": "band gap", "method": {"name": "HSE06, without phonons or spin–orbit coupling, but for the values that name the coupling", "program": "dft", "known_error": "In our tests on crystals other than halides to which it gave 4 to 6 eV, HSE06 missed 14 measured band gaps by 0.4 eV on average, nearly always too narrow, and 28 edges of absorption by as much, either way."}, "values": {"band_gap_eV": 5.45, "gap_type": "direct", "valence_top_at": "Γ", "conduction_bottom_at": "Γ", "least_direct_gap_eV": 5.45, "band_gap_with_spin_orbit_eV": 5.44}, "structure": {"cell": {"a": 12.034, "c": 11.802}, "sites": [["Ca", "8c", 0, 0, 0.3058], ["Ca", "8d", 0.1108, 0.25, 0.125], ["Ca", "8d", 0.637, 0.25, 0.125], ["Al", "4a", 0, 0, 0], ["Al", "8d", 0.3738, 0.25, 0.125], ["Al", "16e", 0.0179, 0.728, 0.393], ["O", "16e", 0.0353, 0.1905, 0.7226], ["O", "16e", 0.0606, 0.6006, 0.3357], ["O", "16e", 0.0687, 0.1892, 0.312], ["O", "16e", 0.1501, 0.7159, 0.8196], ["F", "4b", 0, 0, 0.5]], "relaxed_in": "r²SCAN", "starting_structure": "a calculated one from the Materials Project"}, "ground_state": {"method": "r²SCAN", "program": "dft", "energy_above_hull_meV_per_atom": 0, "band_gap_eV": 4.36, "magnetic_order": "none"}, "notes_on_the_results": {"notes": ["The gap with spin–orbit coupling is HSE06's, less the 0.01 eV that the coupling takes from the gap in r²SCAN on this structure."]}, "run_times": {"this_property": ["HSE06 single point with band energies (60 atoms, 2×2×2 k-mesh, bands at 1 k-point): 24 s on 32 vCPUs (AMD EPYC).", "r²SCAN+SOC single point with band energies (60 atoms, 16 k-points, with a search for the band edges over many further k-points): 4.6 min on 16 vCPUs (AMD EPYC).", "Together these used 86 vCPU-minutes.", "Of these, the runs added for a study of the band edges with spin–orbit coupling (methods run: r²SCAN+SOC) used 73 vCPU-minutes.", "A calculation may also rest on runs that weren't added for it."]}}